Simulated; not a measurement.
{"formula": "SrAgZn", "space_group": "Pnma", "property": "Bader charges", "method": {"name": "r²SCAN, with Bader's analysis of the density", "program": "our DFT code", "known_error": "In our tests on over 100 crystals, our DFT code's and VASP's mean charges of an element differed by 0.01 e in the median, and by about 0.3 e at most, in perchlorates, where our DFT code's match a calculation with all the electrons."}, "notes": ["A Bader charge is not an oxidation state: in a salt it's usually smaller, and in an alloy it also counts how the atoms share the space.", "Our own script averages the atoms' charges, and gives any maximum of the density on a bond between two like atoms of a non-metal or metalloid to those atoms.", "Electrons between the atoms, as in an electride, count as an atom's unless the density has a maximum there."], "structure": {"cell": {"a": 7.786, "b": 4.766, "c": 7.919}, "sites": [["Sr", "4c", 0.0029, 0.25, 0.2015], ["Ag", "4c", 0.3097, 0.25, 0.9128], ["Zn", "4c", 0.1844, 0.25, 0.5829]], "relaxed_in": "r²SCAN", "starting_structure": "a calculated one from the Open Quantum Materials Database"}, "values": {"mean_charges_e": {"Sr": 1.33, "Ag": -0.94, "Zn": -0.39}, "mean_basin_volumes_Å3": {"Sr": 20.5, "Ag": 29.5, "Zn": 23.4}}, "ground_state": {"method": "r²SCAN", "program": "our DFT code", "energy_above_hull_meV_per_atom": 14, "magnetic_order": "none"}, "run_times": {"this_property": ["Our DFT code, r²SCAN single point with Bader charges (12 atoms, 300 k-points): 20 s on 16 vCPUs (Intel Xeon)."]}}